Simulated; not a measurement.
{"formula": "Ir4PtGa5", "space_group": "P4/mmm", "property": "Mössbauer parameters", "of": {"nucleus": "193Ir"}, "method": {"name": "r²SCAN", "program": "dft", "known_error": "These runs use's own PAW data, which differ from the ground state's."}, "notes": ["Spin–orbit coupling is left out, which can move the gradients at and beside Ir and Pt. In our tests it moved some heavy elements' by next to nothing, and Bi's in Bi₂Se₃ by over half."], "structure": {"cell": {"a": 2.914, "c": 16.587}, "sites": [["Ir", "2g", 0, 0, 0.2056], ["Ir", "2g", 0, 0, 0.4024], ["Pt", "1a", 0, 0, 0], ["Ga", "1d", 0.5, 0.5, 0.5], ["Ga", "2h", 0.5, 0.5, 0.1078], ["Ga", "2h", 0.5, 0.5, 0.3045]], "relaxed_in": "r²SCAN", "starting_structure": "a calculated one from the Alexandria database"}, "values": {"sites": {"Ir1": {"isomer_shift_mm_per_s": -0.93, "quadrupole_splitting_mm_per_s": 2.21, "Vzz_1e21_V_per_m2": 14.3, "asymmetry": 0, "Vzz_axis": "along c"}, "Ir2": {"isomer_shift_mm_per_s": -1.0, "quadrupole_splitting_mm_per_s": 2.45, "Vzz_1e21_V_per_m2": 15.9, "asymmetry": 0, "Vzz_axis": "along c"}}, "mean_isomer_shift_mm_per_s": -0.96}, "ground_state": {"method": "r²SCAN", "program": "dft", "energy_above_hull_meV_per_atom": 43, "magnetic_order": "none"}, "notes_on_the_results": {"notes": ["The parameters are for atoms at rest. Velocities are for the γ ray of 73 keV. The splitting has the sign of eQVzz, for the ground level's tabulated quadrupole moment Q of +751 mb (Stone, IAEA, INDC(NDS)-0833, 2021). A site's number counts its element's sites in the structure's order.", "By Löwdin's projections in the DFT code, Ir1's d orbitals hold 8.15 electrons, and dxy + dx²−y² − (dxz + dyz)/2 − dz² is −0.10, with z along the axis of Vzz; Ir2's d orbitals hold 8.15 electrons, and dxy + dx²−y² − (dxz + dyz)/2 − dz² is −0.05, with z along the axis of Vzz. These counts move charge from anions to cations, so they compare only between sites with like neighbours, and to about 0.03 electron. A positive imbalance makes Vzz more positive, but uneven p orbitals, which aren't counted, often outweigh it.", "The isomer shift is against Ir metal, from the density at the nucleus by a straight line that is fitted to the measured shifts of 7 sites. So few sites make the known error itself unsure, and five of them are complex ions, which we calculated in salts of our own choice."]}, "run_times": {"this_property": ["r²SCAN single point with electric field gradients (10 atoms, 2,904 k-points): 3.1 min on 4 vCPUs (Intel Xeon).", "r²SCAN single point with electric field gradients on a coarser k-mesh as a check (10 atoms, 1,296 k-points): 25 s on 4 vCPUs (Intel Xeon).", "r²SCAN single point (10 atoms, 576 k-points): 28 s on 4 vCPUs (AMD EPYC).", "Together these used 16 vCPU-minutes."]}}